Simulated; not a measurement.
{"formula": "TbRhIn5", "space_group": "P4/mmm", "property": "surface energy and work function", "of": {"face": "(1 0 0)", "terminations": ["3 In, with TbRhIn2 at 2.31 Å beneath it as cut", "TbRhIn2, with 3 In at 2.31 Å beneath it as cut"]}, "method": {"name": "r²SCAN on a slab", "program": "our DFT code", "known_error": "In our r²SCAN tests, work functions were 0.2 eV too low on average and up to 0.7 (37 faces of 16 crystals), and five elements' mean surface energies within 21% of measurement; compounds' are untested."}, "notes": ["The surface stress is rough: in our test on one face of a metal, it went from 0.8 to 1.9 N/m with the mesh and the thickness.", "The cut breaks 17.4 In–In (3.22 to 3.27 Å), 11.6 Tb–In (3.22 to 3.27 Å) and 5.8 Rh–In (2.74 Å) bonds per nm², for the two new faces together.", "The slab's two sides differ, so its energy and stress are their means, and any pair of numbers is in the order of the terminations.", "The slab is bare and stoichiometric. A learned potential (PET-OMat) chose its cut and starting positions, from which r²SCAN relaxed it, with its middle held. A reconstruction may have been missed, and no other thickness was tried.", "The remaining notes are on the crystal's structure and ground state.", "Tb is calculated as trivalent, with its 4f electrons held in the core, so their moment and levels are left out. Its PAW file is pslibrary's, regenerated with an added f projector that was set by agreement with VASP."], "structure": {"cell": {"a": 4.627, "c": 7.445}, "sites": [["Tb", "1a", 0, 0, 0], ["Rh", "1b", 0, 0, 0.5], ["In", "1c", 0.5, 0.5, 0], ["In", "4i", 0, 0.5, 0.3016]], "relaxed_in": "r²SCAN", "starting_structure": "a measured one from the Crystallography Open Database", "slab": {"atoms": 21, "thickness_A": 13.9, "surface_cell": {"a": 4.63, "b": 7.44, "gamma": 90.0}}}, "values": {"mean_surface_energy_J_per_m2": 0.97, "work_function_eV": [4.42, 4.07], "mean_tensile_surface_stress_averaged_over_directions_N_per_m": 1.7, "outer_atoms_move_out_from_slab_middle_A": [{"In": 0.1}, {"Tb": -0.08, "Rh": -0.11, "In": 0.21}]}, "ground_state": {"method": "r²SCAN", "program": "our DFT code", "energy_above_hull_meV_per_atom": 0, "magnetic_order_without_4f_moments": "none"}, "notes_on_the_results": {"notes": ["Another cut of this face gives 1.02 J/m²."]}, "run_times": {"this_property": ["The learned potential PET-OMat, first guess at the structure, which DFT may not use (7 atoms): 9 s on 4 vCPUs (AMD EPYC).", "The learned potential PET-OMat, screening and relaxations of candidate slabs, 3 runs (at most 112 atoms): from 40 s (1 face) to 4.2 min (13 faces) on 16 vCPUs (AMD EPYC), summing to 5.6 min.", "Our DFT code, r²SCAN relaxation in a fixed cell, 4 runs (cell with vacuum): from 18 s (14 atoms, 64 k-points, 4 steps) to 66 s (35 atoms, 24 k-points, 5 steps) on 16 vCPUs (AMD EPYC), summing to 3.0 min.", "Our DFT code, r²SCAN single point, 4 runs: from 22 s (14 atoms, 720 k-points) to 75 s (42 atoms, 48 k-points, cell with vacuum) on 16 vCPUs (AMD EPYC), summing to 3.4 min.", "Our DFT code, r²SCAN single point, 4 runs: from 23 s (7 atoms, 1,296 k-points) to 56 s (7 atoms, 1,458 k-points) on 4 vCPUs (AMD EPYC), summing to 2.8 min.", "Together these used 3.4 vCPU-hours.", "These runs were for 4 cuts of its faces together."]}}